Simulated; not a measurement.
{"series": "Permittivity and gap: rutile TiO₂ with 1 Al for Ti and 1 F for O in 8 formula units, in the lowest arrangement found, as a (hkl) film clamped to the lattice of IrO₂", "what_changes": "the film's plane", "about": "These values are gathered from the members' own records, and the series may have further members that aren't given here. A pair of members is compared in the methods that have both. The methods disagree on it if two put it in opposite orders, each by more than any stated margin, and it's otherwise too close to tell if one is within that margin. Signs are counted likewise. A percentage is null where the mean size is within the margin. Agreement between methods doesn't show that they're right.", "quantities": [{"quantity": "1000 over the static permittivity normal to the film", "methods_and_checks": ["DFT in VASP at 0 K, in small ordered cells, from structures that the learned potential PET-MAD proposed. Each functional has its own relaxations. A ferroelectric cell's permittivity is that of one frozen domain. So a dopant or strain that makes it more polar can lower it here, and yet raise it at room temperature, by bringing the Curie point nearer. No such permittivity has a check against measurements. Of the checks against measurements that bear on such cells, r²SCAN+rVV10 passed 1 and missed 4, as the members' records say. It missed the check of changes with doping and alloying. A doped cell is one arrangement in one shape of cell, either of which can decide the sign of a change. Undoped rutile TiO₂ is much too soft here. Its permittivity in r²SCAN+rVV10 is about 270 along a and 440 along c, against a measured 90 and 167 at room temperature, and 115 and 251 at 4 K (Samara and Peercy). So it probably turns polar too readily with strain or dopants. In PBEsol even the stress-free crystal distorts, by its vibration at (½, ½, ¼), which the real one doesn't."], "members": [{"member": "(101)", "note": "By formal charges, its ions' shifts give a polarisation in µC/cm² of 9 in r²SCAN+rVV10, 9.9 in PBEsol and 8.7 in the LDA. Its own record lists a doubt.", "r²SCAN+rVV10": 10.3, "PBEsol": 8.0, "LDA": 10.3}, {"member": "(110)", "note": "By formal charges, its ions' shifts give a polarisation in µC/cm² of 35.2 in r²SCAN+rVV10, 38.3 in PBEsol and 35.8 in the LDA. Its own record lists a doubt.", "r²SCAN+rVV10": 10.6, "PBEsol": 10.8, "LDA": 11.9}], "agreement": {"margin": 0.4, "all methods": {"on_each_member's_sign": {"agree": 2, "disagree": 0}, "on_each_pair's_order": {"agree": 0, "disagree": 0, "too_close_to_tell": 1}}, "PBEsol against r²SCAN+rVV10": {"on_each_member's_sign": {"agree": 2, "disagree": 0}, "on_each_pair's_order": {"agree": 0, "disagree": 0, "too_close_to_tell": 1}, "mean_difference": -1.05, "mean_absolute_difference_as_percent_of_the_mean_size": 12.0, "mean_absolute_difference_in_changes_between_members_as_percent_of_their_mean_size": null}, "LDA against r²SCAN+rVV10": {"on_each_member's_sign": {"agree": 2, "disagree": 0}, "on_each_pair's_order": {"agree": 0, "disagree": 0, "too_close_to_tell": 1}, "mean_difference": 0.65, "mean_absolute_difference_as_percent_of_the_mean_size": 6.2, "mean_absolute_difference_in_changes_between_members_as_percent_of_their_mean_size": null}}}, {"quantity": "1000 over the mean static permittivity", "methods_and_checks": ["DFT in VASP at 0 K, in small ordered cells, from structures that the learned potential PET-MAD proposed. Each functional has its own relaxations. A ferroelectric cell's permittivity is that of one frozen domain. So a dopant or strain that makes it more polar can lower it here, and yet raise it at room temperature, by bringing the Curie point nearer. No such permittivity has a check against measurements. Of the checks against measurements that bear on such cells, r²SCAN+rVV10 passed 1 and missed 4, as the members' records say. It missed the check of changes with doping and alloying. A doped cell is one arrangement in one shape of cell, either of which can decide the sign of a change. Undoped rutile TiO₂ is much too soft here. Its permittivity in r²SCAN+rVV10 is about 270 along a and 440 along c, against a measured 90 and 167 at room temperature, and 115 and 251 at 4 K (Samara and Peercy). So it probably turns polar too readily with strain or dopants. In PBEsol even the stress-free crystal distorts, by its vibration at (½, ½, ¼), which the real one doesn't."], "members": [{"member": "(101)", "note": "By formal charges, its ions' shifts give a polarisation in µC/cm² of 9 in r²SCAN+rVV10, 9.9 in PBEsol and 8.7 in the LDA. Its own record lists a doubt.", "r²SCAN+rVV10": 11.2, "PBEsol": 9.4, "LDA": 10.8}, {"member": "(110)", "note": "By formal charges, its ions' shifts give a polarisation in µC/cm² of 35.2 in r²SCAN+rVV10, 38.3 in PBEsol and 35.8 in the LDA. Its own record lists a doubt.", "r²SCAN+rVV10": 14.6, "PBEsol": 15.5, "LDA": 15.4}], "agreement": {"margin": 0.4, "all methods": {"on_each_member's_sign": {"agree": 2, "disagree": 0}, "on_each_pair's_order": {"agree": 1, "disagree": 0}}, "PBEsol against r²SCAN+rVV10": {"on_each_member's_sign": {"agree": 2, "disagree": 0}, "on_each_pair's_order": {"agree": 1, "disagree": 0}, "mean_difference": -0.45, "mean_absolute_difference_as_percent_of_the_mean_size": 10.5, "mean_absolute_difference_in_changes_between_members_as_percent_of_their_mean_size": 79.4}, "LDA against r²SCAN+rVV10": {"on_each_member's_sign": {"agree": 2, "disagree": 0}, "on_each_pair's_order": {"agree": 1, "disagree": 0}, "mean_difference": 0.2, "mean_absolute_difference_as_percent_of_the_mean_size": 4.7, "mean_absolute_difference_in_changes_between_members_as_percent_of_their_mean_size": 35.3}}}, {"quantity": "the permittivity between fields of ±1 MV/cm normal to the film", "methods_and_checks": ["DFT in VASP at 0 K, in small ordered cells, from structures that the learned potential PET-MAD proposed. Each functional has its own relaxations. Of the checks against measurements that bear on such cells, r²SCAN+rVV10 passed none and missed 1, as the members' records say. A doped cell is one arrangement in one shape of cell, either of which can decide the sign of a change."], "members": [{"member": "(101)", "note": "Its own record lists a doubt.", "r²SCAN+rVV10": 94.1, "PBEsol": 115.0, "LDA": 96.1}, {"member": "(110)", "note": "Its own record lists a doubt.", "r²SCAN+rVV10": 91.6, "PBEsol": 89.5, "LDA": 81.8}], "agreement": {"margin": 2.8, "all methods": {"on_each_member's_sign": {"agree": 2, "disagree": 0}, "on_each_pair's_order": {"agree": 0, "disagree": 0, "too_close_to_tell": 1}}, "PBEsol against r²SCAN+rVV10": {"on_each_member's_sign": {"agree": 2, "disagree": 0}, "on_each_pair's_order": {"agree": 0, "disagree": 0, "too_close_to_tell": 1}, "mean_difference": 9.4, "mean_absolute_difference_as_percent_of_the_mean_size": 12.4, "mean_absolute_difference_in_changes_between_members_as_percent_of_their_mean_size": null}, "LDA against r²SCAN+rVV10": {"on_each_member's_sign": {"agree": 2, "disagree": 0}, "on_each_pair's_order": {"agree": 0, "disagree": 0, "too_close_to_tell": 1}, "mean_difference": -3.9, "mean_absolute_difference_as_percent_of_the_mean_size": 6.4, "mean_absolute_difference_in_changes_between_members_as_percent_of_their_mean_size": null}}}, {"quantity": "the gap, in eV", "methods_and_checks": ["DFT in VASP at 0 K, in small ordered cells, from structures that the learned potential PET-MAD proposed. Each functional has its own relaxations, but for the hybrids and any G₀W₀, which are on the r²SCAN+rVV10 structures. Of the checks against measurements that bear on such cells, HSE06 passed 1 and missed none, as the members' records say. A doped cell is one arrangement in one shape of cell, either of which can decide the sign of a change."], "members": [{"member": "(101)", "note": "Its own record lists a doubt.", "r²SCAN+rVV10": 2.47, "PBEsol": 2.1, "LDA": 2.07, "HSE06": 3.68, "dielectric-dependent hybrid": 3.47}, {"member": "(110)", "note": "Its own record lists a doubt.", "r²SCAN+rVV10": 2.56, "PBEsol": 2.21, "LDA": 2.18, "HSE06": 3.77, "dielectric-dependent hybrid": 3.58}], "agreement": {"margin": 0.02, "all methods": {"on_each_member's_sign": {"agree": 2, "disagree": 0}, "on_each_pair's_order": {"agree": 1, "disagree": 0}}, "PBEsol against r²SCAN+rVV10": {"on_each_member's_sign": {"agree": 2, "disagree": 0}, "on_each_pair's_order": {"agree": 1, "disagree": 0}, "mean_difference": -0.36, "mean_absolute_difference_as_percent_of_the_mean_size": 14.3, "mean_absolute_difference_in_changes_between_members_as_percent_of_their_mean_size": 22.2}, "LDA against r²SCAN+rVV10": {"on_each_member's_sign": {"agree": 2, "disagree": 0}, "on_each_pair's_order": {"agree": 1, "disagree": 0}, "mean_difference": -0.39, "mean_absolute_difference_as_percent_of_the_mean_size": 15.5, "mean_absolute_difference_in_changes_between_members_as_percent_of_their_mean_size": 22.2}, "HSE06 against r²SCAN+rVV10": {"on_each_member's_sign": {"agree": 2, "disagree": 0}, "on_each_pair's_order": {"agree": 1, "disagree": 0}, "mean_difference": 1.21, "mean_absolute_difference_as_percent_of_the_mean_size": 48.1, "mean_absolute_difference_in_changes_between_members_as_percent_of_their_mean_size": 0.0}, "dielectric-dependent hybrid against r²SCAN+rVV10": {"on_each_member's_sign": {"agree": 2, "disagree": 0}, "on_each_pair's_order": {"agree": 1, "disagree": 0}, "mean_difference": 1.01, "mean_absolute_difference_as_percent_of_the_mean_size": 40.2, "mean_absolute_difference_in_changes_between_members_as_percent_of_their_mean_size": 22.2}}}]}